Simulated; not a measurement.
{"formula": "LaSbO4", "space_group": "P2_1/c", "property": "point defect", "of": {"defect": "Fe on Sb's site"}, "method": {"name": "r²SCAN supercell at one k-point, searched from several starting structures in PBEsol, corrected for its size, and set against HSE06's band edges", "program": "VASP 6.6.1, with our DFT code for the band edges and the permittivity, and pydefect 0.10.1 for the correction", "known_error": "Twenty-nine levels of Ti to Cu, nearly all in tetrahedral semiconductors, were 0.2 eV from measured ones on average, but both in gaps of over 3.5 eV were 0.8 too high; formation energies were 0.5 eV off for Schottky and Frenkel pairs, nearly all in halides, and a like calculation of neutral oxygen vacancies was 0.8 eV off."}, "notes": ["Charges from +3 to −3 were calculated, in a supercell of 96 atoms whose images lie 10.8 Å apart. There, at one mean-value k-point, away from Γ, VASP relaxed 34 defect structures with PBEsol, and then, with r²SCAN, the best at each charge that the defect held. A relaxation stops, often at its first step in the second functional, once it is predicted to gain under 4 meV more in the first or 8 meV in the second, and that gain is counted. One that runs out of steps may have up to 50 meV left. The size correction (after Kumagai and Oba) uses a static permittivity of 12.4 to 18.3 by axis.", "Only the nearest neighbours are listed, so longer bonds may be left out.", "The remaining notes are on the crystal's structure and ground state.", "The gap in r²SCAN is typically 20 to 30% too narrow, by our tests."], "caution": "Some of these results are doubtful; see the notes after them.", "structure": {"cell": {"a": 5.421, "b": 5.095, "c": 13.672, "beta": 109.52}, "sites": [["La", "4e", 0.1553, 0.1994, 0.1638], ["Sb", "4e", 0.4189, 0.2485, 0.4306], ["O", "4e", 0.0877, 0.1244, 0.333], ["O", "4e", 0.2563, 0.5638, 0.4722], ["O", "4e", 0.3632, 0.0714, 0.5552], ["O", "4e", 0.4948, 0.1045, 0.8136]], "relaxed_in": "r²SCAN", "starting_structure": "a calculated one from the Materials Project"}, "values": {"stable_charges": null, "transition_levels": null}, "ground_state": {"method": "r²SCAN", "program": "our DFT code", "energy_above_hull_meV_per_atom": 0, "magnetic_order": "none"}, "notes_on_the_results": {"notes": ["The band edges are HSE06's, by our DFT code, 5.0 eV apart. Aligned by the mean electrostatic potential, HSE06's valence-band top lies 0.78 eV below r²SCAN's, and its conduction-band bottom 0.34 eV above r²SCAN's, whose gap is 3.84 eV with the supercell's settings. These values leave out spin–orbit coupling, which hardly changes the ground state's gap. Unless it is said below, a deep level stays put while those edges move, so its depth changes by that edge's shift.", "The defect's levels aren't settled, since at a charge of −3 a run didn't finish or didn't settle.", "The study goes on without counting those runs of the defect, so none of the numbers below is settled. As the Fermi level rises through the gap, the defect's charge goes from +2 to 0, then −1, then −2. (+2/0) lies 0.56 eV above the valence-band top and 4.40 eV below the conduction-band bottom. It takes more than one electron at once (negative U), and there the charge +1 lies 1.28 eV higher. (0/−1) lies 2.40 eV above the valence-band top and 2.56 eV below the conduction-band bottom. (−1/−2) lies 2.78 eV above the valence-band top and 2.18 eV below the conduction-band bottom.", "At a charge of −2, with five unpaired electrons and 85% of the atoms' spin on one Fe, it has 6 O at 1.91 to 2.21 Å, where Sb had 6 O at 1.93 to 2.05 Å. At a charge of −1, with four unpaired electrons and 86% of the atoms' spin on one Fe, it has 6 O at 1.76 to 2.14 Å, where Sb had 6 O at 1.93 to 2.05 Å. At a charge of 0, with three unpaired electrons and 83% of the atoms' spin on one Fe, it has 6 O at 1.76 to 1.99 Å, where Sb had 6 O at 1.93 to 2.05 Å. At a charge of +2, with one unpaired electron and 60% of the atoms' spin on one Fe, it has 6 O at 1.80 to 1.92 Å, where Sb had 6 O at 1.93 to 2.05 Å, and lies 0.4 Å off the site, and 2 O atoms have moved 0.6 to 0.7 Å off their sites, and two O have formed a bond of 1.45 Å.", "Formation energy, not settled: 1.36 eV with the Fermi level in mid-gap (0.32 eV at the valence-band top and −3.30 eV at the conduction-band bottom), under the conditions of growth that favour the defect most, with chemical potentials, counted from the elements at 0 K, of −2.57 eV for Fe and −3.00 eV for Sb, in equilibrium with O₂ gas at 1000 K and 1 bar and solid LaFeO₃ from the Materials Project. Where the energy is below zero, the defect would form until it had moved the Fermi level.", "At a charge of 0 the defect can capture an electron from the conduction-band bottom, which frees 2.56 eV. Its luminescence isn't settled, since its levels aren't, so these numbers are only for information. The atoms then move, by 2.7 amu^½ Å in mass-weighted distance, and give 1.24 eV to phonons, so the emission peaks at 1.32 eV. Of that relaxation, 0.34 eV is the correction for the cell's size, mostly for the ions' polarisation beyond it. The motion and its forces are only those within the cell. By the forces that set off that motion, the phonons' mean energy is 71 meV, and so the Huang–Rhys factor is 17. That makes the band 0.70 eV wide at half its height in the cold, and 0.75 eV at 300 K. The two states' parabolas cross 0.35 eV up, which is the classical barrier to capture without light. Any error in HSE06's gap passes into these energies.", "At a charge of −3 at least one starting structure didn't settle, or rearranged the whole cell, and is left out. Where Fe has a partly filled d or f shell, its levels are less sure, since r²SCAN misplaces such a shell. At a charge of +3 a state with two unpaired electrons lay lowest in PBEsol, but had some of its charge in a band. So the one that was kept, with no unpaired electrons, may be an excited state, and that charge more stable than it seems. At a charge of +2 a state with three unpaired electrons lay lowest in PBEsol, but had some of its charge in a band. So the one that was kept, with one unpaired electron, may be an excited state, and that charge more stable than it seems. (+2/0) lies inside r²SCAN's own valence band, and is in the gap only if it really stays put while that edge moves to HSE06's.", "The remaining notes are on the crystal's structure and ground state.", "Only estimates put some other structures of this formula higher, so one may still be lower. They rest partly on a stored DFT result in ABINIT's r²SCAN, shifted by a fit to the scale of our DFT code's r²SCAN, and partly on a structure that a learned potential relaxed, and DFT didn't."]}, "run_times": {"this_property": ["Our DFT code, r²SCAN single point (24 atoms, 32 k-points): 17 s on 4 vCPUs (AMD EPYC).", "Our DFT code, HSE06 single point (24 atoms, 18 k-points): 1.7 min on 16 vCPUs (AMD EPYC).", "Our DFT code, r²SCAN single point with band energies (24 atoms, 60 k-points, bands at 4 k-points): 11 s on 16 vCPUs (AMD EPYC).", "Our DFT code, r²SCAN DFPT Γ-point phonons, permittivity and Born charges with their ground state (24 atoms, 32 k-points, further k-points of its own for the field's response): 80 s on 16 vCPUs (AMD EPYC).", "pydefect, finite-size charge corrections, 40 runs: 1 to 5 s each on 4 vCPUs, summing to 96 s.", "Its runs, timed or not, include those on the perfect crystal, and any on an element, but not those behind its hull of competing phases."]}}